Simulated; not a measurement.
{"formula": "BaZn3Sb3", "space_group": "P6_3/m", "property": "Mössbauer parameters", "of": {"nucleus": "121Sb"}, "method": {"name": "r²SCAN+rVV10", "program": "dft", "known_error": "In our tests its isomer shifts missed 16 measured ones by 0.5 mm/s on average, and its quadrupole couplings missed 83 measured ones of various elements, three of them Sb's, by 10% in the median."}, "notes": ["The parameters are for atoms at rest. Velocities are for the γ ray of 37.13 keV. The coupling is eQVzz, for the ground level's tabulated quadrupole moment Q of −543 mb (Stone, IAEA, INDC(NDS)-0833, 2021).", "The isomer shift is against InSb, from the density at the nucleus by a straight line that is fitted to the measured shifts of 16 sites. In our tests that line put InSb itself at +0.47 mm/s, and not at zero. How well it ranks similar crystals hasn't been tested.", "Spin–orbit coupling is left out, which can move the gradients at and beside Sb. In our tests it moved some heavy elements' by next to nothing, and Bi's in Bi₂Se₃ by over half."], "structure": {"cell": {"a": 10.4, "c": 4.574}, "sites": [["Ba", "2c", "1/3", "2/3", 0.25], ["Zn", "6h", 0.4044, 0.0625, 0.25], ["Sb", "6h", 0.3975, 0.3144, 0.25]], "relaxed_in": "r²SCAN+rVV10", "starting_structure": "a calculated one from the Alexandria database"}, "values": {"sites": {"Sb": {"isomer_shift_mm_per_s": 0.45, "quadrupole_coupling_mm_per_s": -4.42, "Vzz_1e21_V_per_m2": 10.1, "asymmetry": 0.31, "Vzz_axis": "at right angles to c"}}}, "ground_state": {"method": "r²SCAN+rVV10", "program": "dft", "energy_above_hull_meV_per_atom": 103, "magnetic_order": "none"}, "notes_on_the_results": {"notes": ["By Löwdin's projections, Sb's valence shell holds 1.73 s and 4.17 p electrons, of which the p orbital along the axis of Vzz holds 1.35 electrons, and the two across it 1.41 each on average. These counts move charge from anions to cations, so they compare only between sites with like neighbours, and to about 0.03 electron. In our tests an imbalance of under 0.2 electron followed the gradient poorly. In a few test crystals an s electron was worth about −19 mm/s of shift, and a p electron +1."]}, "run_times": {"this_property": ["r²SCAN+rVV10 single point with electric field gradients, 2 runs (14 atoms): 10 s (504 k-points) and 14 s (275 k-points) on 16 vCPUs.", "r²SCAN+rVV10 single point (14 atoms, 275 k-points): 17 s on 16 vCPUs (Intel Xeon).", "Together these used 11 vCPU-minutes."]}}